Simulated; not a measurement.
{"formula": "KSrPuO4", "space_group": "Cm", "property": "band gap", "method": {"name": "HSE06, without phonons or spin–orbit coupling", "program": "dft", "known_error": "We have no test on such magnets, and in our tests on four magnetic dioxides of actinides HSE06 missed the measured gap by 0.3 eV on average."}, "notes": ["The least direct gap is taken within one spin.", "Spin–orbit coupling, which is left out, splits a partly filled f shell, and may change this gap markedly.", "Coordinates of k are in the reciprocal axes of the conventional cell.", "The remaining notes are on the crystal's structure and ground state.", "A partly filled 5f shell has several states in r²SCAN, and a calculation can end in one that is up to 0.1 eV per atom above the lowest, with another gap and another ranking of the magnetic orders. An order of the 5f electrons can distort a crystal far more here than it really does: in our tests it strained a cubic one by 3.5%.", "r²SCAN puts the filled 5f levels of plutonium too high and the empty ones too low, so the real gap may be much wider than r²SCAN's, as it was by 1.5 to 2 eV in our tests of three dioxides.", "r²SCAN can choose the wrong magnetic order, or give one to a crystal that really has none."], "caution": "The crystal's structure or ground state is in some doubt; see the notes after the results.", "values": {"band_gap_eV": 2.82, "gap_type": "indirect", "valence_top_at": "Γ", "conduction_bottom_at": "zone-boundary point k = (0.5, 0.5, −0.5)", "least_direct_gap_eV": 2.92, "least_direct_gap_at": "Γ", "band_gap_with_spin_orbit_eV": null}, "structure": {"cell": {"a": 13.284, "b": 4.4, "c": 8.619, "beta": 108.92}, "sites": [["K", "2a", 0, 0, 0], ["K", "2a", 0.0021, 0, 0.5047], ["Sr", "2a", 0.2936, 0, 0.6463], ["Sr", "2a", 0.2972, 0, 0.1526], ["Pu", "2a", 0.6481, 0, 0.326], ["Pu", "2a", 0.6488, 0, 0.8308], ["O", "2a", 0.1644, 0, 0.3425], ["O", "2a", 0.1668, 0, 0.8318], ["O", "2a", 0.4879, 0, 0.7151], ["O", "2a", 0.4938, 0, 0.2868], ["O", "2a", 0.6225, 0, 0.0617], ["O", "2a", 0.697, 0, 0.6069], ["O", "2a", 0.8008, 0, 0.3515], ["O", "2a", 0.805, 0, 0.9692]], "relaxed_in": "r²SCAN", "starting_structure": "a calculated one from the Alexandria database"}, "ground_state": {"method": "r²SCAN", "program": "dft", "energy_above_hull_meV_per_atom": 40, "band_gap_eV": 0.87, "band_gap_with_spin_orbit_eV": 0.74, "magnetic_order": "ferrimagnetic"}, "notes_on_the_results": {"notes": ["Both edges belong to the spin of the positive moments.", "HSE06 with spin–orbit coupling isn't set up here for magnets. The change that the coupling makes in r²SCAN would leave a gap of 2.69 eV, but what it does to this partly filled shell there needn't hold in HSE06.", "The remaining notes are on the crystal's structure and ground state.", "The crystal's relaxation began in space group I4mm with 7 atoms in the primitive cell, and didn't keep that symmetry.", "The ground state's moments on plutonium are the spins alone, without the orbital moments that spin–orbit coupling brings. The real moments on plutonium, and their order, may be quite different, or they may vanish.", "Its opposed Pu moments are equal, as in an antiferromagnet, and it counts as ferrimagnetic only because no symmetry relates their sites."]}, "run_times": {"this_property": ["HSE06 single point with band energies, 2 runs (14 atoms, 36 k-points, bands at 4 k-points, spin-polarised): 8.3 to 23 min each on 16 vCPUs (Intel Xeon).", "PBEsol+U single point, 2 runs (14 atoms, 15 k-points, spin-polarised): 13 to 21 s each on 4 vCPUs (Intel Xeon).", "PBEsol+U search for the lowest filling of the orbitals (14 atoms, 15 k-points, spin-polarised, light settings): 49 s on 4 vCPUs (Intel Xeon).", "Together these used 8.3 vCPU-hours."]}}